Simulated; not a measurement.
{"formula": "Ti2Ru3Sb2", "space_group": "R3m", "property": "phonon spectrum", "method": {"name": "harmonic phonons by finite displacements in r²SCAN", "program": "The DFT code for the forces and phonopy 4.13 for the interpolation, with our own scripts for the force constants and sums", "known_error": "In our tests of r²SCAN on insulators without moments, the highest optical frequency at Γ, without any longitudinal shift, was typically 1.3% from the measured one (91 crystals) and the entropy at 298 K 1.2% (62), with nine in ten within about 6 and 4%, but one soft polar mode was 30% too low."}, "notes": ["The force constants are from frozen waves at 8 distinct wavevectors, on a superlattice that is at least 17 Å across.", "The LO–TO splitting is from Born charges and ε∞ found by perturbation theory with r²SCAN.", "The optical frequencies at Γ are without the shift of the longitudinal modes.", "The sums over the modes are given whether or not the crystal survives to each temperature, and leave out anharmonicity and thermal expansion.", "An instability between the calculated wavevectors could be missed, as could a weak one to a uniform strain.", "The Debye temperature is that of a Debye spectrum with the same mean frequency, and can lie far from the usual one, which rests on the sound waves.", "The dispersion's lines are in the reciprocal axes of the conventional cell, and run from Γ up to the wave that doubles the primitive cell. A point with * is interpolated, which is least sure for the lowest branches, and can make a real mode imaginary. At ζ = 0 the longitudinal modes have their shift for that direction.", "Wavevectors q are in the reciprocal axes of the conventional cell.", "The values leave out spin–orbit coupling."], "caution": "The crystal's structure or ground state is in some doubt; see the notes after the results.", "structure": {"cell": {"a": 4.375, "c": 21.272}, "sites": [["Ti", "3a", 0, 0, 0], ["Ti", "3a", 0, 0, 0.4925], ["Ru", "3a", 0, 0, 0.1241], ["Ru", "3a", 0, 0, 0.6186], ["Ru", "3a", 0, 0, 0.8724], ["Sb", "3a", 0, 0, 0.2528], ["Sb", "3a", 0, 0, 0.7426]], "relaxed_in": "r²SCAN", "starting_structure": "a calculated one from the Open Quantum Materials Database"}, "values": {"has_imaginary_modes": false, "highest_frequency_cm-1": 311, "optical_frequencies_at_gamma_cm-1": [118, 118, 171, 171, 171, 192, 209, 209, 214, 220, 220, 230, 232, 232, 236, 238, 238, 271], "highest_longitudinal_frequency_at_gamma_cm-1": 308, "frequencies_at_zone_boundary_cm-1": {"q = (0, 0, 3/2)": [61, 61, 85, 85, 116, 137, 177, 177, 184, 214, 214, 216, 217, 217, 232, 232, 233, 238, 238, 277, 308], "q = (1/2, 0, 1/2)": [109, 111, 121, 124, 134, 160, 164, 171, 176, 177, 201, 206, 216, 219, 225, 241, 249, 252, 253, 278, 293], "q = (0, 1/2, 1)": [109, 115, 124, 127, 133, 157, 159, 169, 177, 187, 193, 209, 218, 220, 228, 237, 240, 256, 256, 271, 298]}, "dispersion_cm-1": {"(ζ, 0, 0)": {"ζ = 0": [0, 0, 0, 118, 121, 171, 171, 176, 192, 209, 209, 214, 220, 222, 230, 231, 236, 238, 238, 271, 308], "ζ = 3/8*": [96, 98, 121, 125, 134, 156, 162, 168, 184, 184, 203, 207, 215, 219, 224, 238, 246, 252, 254, 276, 297], "ζ = 3/4": [80, 81, 107, 109, 139, 152, 168, 168, 181, 194, 198, 205, 218, 220, 227, 235, 245, 248, 251, 275, 311], "ζ = 9/8*": [59, 60, 95, 98, 110, 153, 175, 176, 182, 206, 207, 212, 218, 220, 232, 233, 236, 240, 242, 280, 307], "ζ = 3/2": [109, 115, 124, 127, 133, 157, 159, 169, 177, 187, 193, 209, 218, 220, 228, 237, 240, 256, 256, 271, 298]}, "(ζ, ζ, 0)": {"ζ = 0": [0, 0, 0, 118, 121, 171, 171, 176, 192, 209, 209, 214, 220, 222, 230, 231, 236, 238, 238, 271, 308], "ζ = 1/6*": [76, 80, 120, 123, 137, 139, 171, 172, 179, 196, 204, 206, 216, 225, 227, 234, 239, 246, 260, 275, 299], "ζ = 1/4": [101, 109, 123, 128, 138, 158, 162, 172, 178, 192, 196, 204, 207, 221, 228, 234, 247, 254, 266, 276, 286], "ζ = 1/3*": [109, 119, 127, 129, 147, 149, 161, 170, 178, 189, 196, 201, 209, 219, 228, 241, 248, 255, 269, 272, 280], "ζ = 1/2": [109, 115, 124, 127, 133, 157, 159, 169, 177, 187, 193, 209, 218, 220, 228, 237, 240, 256, 256, 271, 298]}, "(0, 0, ζ)": {"ζ = 0": [0, 0, 0, 118, 118, 171, 171, 172, 201, 209, 209, 214, 220, 220, 231, 231, 233, 238, 238, 268, 307], "ζ = 3/8*": [18, 18, 34, 115, 115, 170, 172, 172, 197, 210, 210, 217, 220, 220, 231, 231, 231, 238, 238, 270, 307], "ζ = 3/4*": [36, 36, 66, 105, 105, 163, 175, 175, 190, 211, 211, 219, 219, 219, 230, 232, 232, 238, 238, 274, 307], "ζ = 9/8*": [52, 52, 93, 93, 97, 150, 177, 177, 186, 213, 213, 217, 218, 218, 232, 232, 232, 238, 238, 276, 307], "ζ = 3/2": [61, 61, 85, 85, 116, 137, 177, 177, 184, 214, 214, 216, 217, 217, 232, 232, 233, 238, 238, 277, 308]}}, "density_of_states": {"bin_width_cm-1": 20, "percent_of_modes": [0, 0, 1, 1, 3, 8, 9, 5, 13, 9, 14, 14, 12, 6, 3, 2]}, "mean_frequency_cm-1": 192, "mean_frequency_by_element_cm-1": {"Ti": 230, "Ru": 186, "Sb": 164}, "debye_temperature_of_the_mean_frequency_K": 369, "widest_gap_cm-1": 0, "zero_point_energy_meV_per_atom": 35.8, "vibrational_free_energy_meV_per_atom": {"50 K": 36, "100 K": 33, "200 K": 18, "298 K": -7, "600 K": -127, "1000 K": -346}, "vibrational_entropy_J_per_K_mol_atoms": {"50 K": 1.7, "100 K": 7.9, "200 K": 20.3, "298 K": 29.1, "600 K": 45.9, "1000 K": 58.5}, "isochoric_heat_capacity_J_per_K_mol_atoms": {"50 K": 4.6, "100 K": 13.8, "200 K": 21.1, "298 K": 23.1, "600 K": 24.5, "1000 K": 24.8}, "isochoric_specific_heat_at_298_K_J_per_g_K": 0.252, "mean_on_site_force_constant_N_per_m": {"Ti": 156, "Ru": 222, "Sb": 218}, "rms_displacement_along_one_axis_at_298_K_Å": {"Ti": 0.065, "Ru": 0.057, "Sb": 0.06}, "rms_displacement_along_one_axis_at_0_K_Å": {"Ti": 0.041, "Ru": 0.032, "Sb": 0.031}, "rms_displacement_by_axis_at_298_K_Å": {"Ti": {"c": 0.065, "perpendicular to c": 0.065}, "Ru": {"c": 0.057, "perpendicular to c": 0.057}, "Sb": {"c": 0.061, "perpendicular to c": 0.06}}}, "ground_state": {"method": "r²SCAN", "program": "dft", "energy_above_hull_meV_per_atom": 0, "magnetic_order": "none"}, "notes_on_the_results": {"notes": ["The zone's boundary is listed only where a wave doubles the cell. The softest mode there has 58% of its kinetic energy on Ru and 33% on Sb, and moves the atoms mostly perpendicular to c.", "The spectrum has no gap wider than 6 cm⁻¹.", "The remaining notes are on the crystal's structure and ground state.", "Without spin–orbit coupling, a narrow gap in r²SCAN of a compound of Sb, Te, Hg or Tl can be too wide as well as too narrow."]}, "run_times": {"this_property": ["r²SCAN single point (7 atoms, 512 k-points): 21 s on 4 vCPUs (AMD EPYC).", "r²SCAN single point, 99 runs: from 14 s (7 atoms, 512 k-points) to 3.0 min (28 atoms, 128 k-points) on 16 vCPUs, summing to 1.8 h.", "r²SCAN DFPT permittivity and Born charges with their ground state (7 atoms, 196 k-points, further k-points of its own for the field's response): 22 s on 16 vCPUs (AMD EPYC).", "phonopy, phonon spectrum and thermal properties from given force constants (7 atoms): 3 s on 4 vCPUs (Intel Xeon).", "phonopy, phonon density of states from given force constants (7 atoms): 2 s on 4 vCPUs (Intel Xeon).", "phonopy, phonon dispersion from given force constants (7 atoms): 2 s on 4 vCPUs (Intel Xeon).", "Together these used 30 vCPU-hours."]}}